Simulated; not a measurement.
{"formula": "Tb2Ni2In", "space_group": "Cmmm", "property": "Bader charges", "method": {"name": "r²SCAN, with Bader's analysis of the density", "program": "our DFT code", "known_error": "In our tests on ten compounds of lanthanides with 4f in the core, our DFT code's charge on the lanthanide was 0.03 to 0.08 e higher than VASP's, and no other element's differed by more."}, "notes": ["A Bader charge is not an oxidation state: in a salt it's usually smaller, and in an alloy it also counts how the atoms share the space.", "Our own script averages the atoms' charges, and gives any maximum of the density on a bond between two like atoms of a non-metal or metalloid to those atoms.", "Electrons between the atoms, as in an electride, count as an atom's unless the density has a maximum there.", "The remaining notes are on the crystal's structure and ground state.", "Tb is calculated as trivalent, with its 4f electrons held in the core, so their moment and levels are left out. Its PAW file is pslibrary's, regenerated with an added f projector that was set by agreement with VASP."], "values": {"mean_charges_e": {"Tb": 1.42, "Ni": -1.0, "In": -0.86}, "mean_basin_volumes_Å3": {"Tb": 17.8, "Ni": 18.0, "In": 30.0}}, "structure": {"cell": {"a": 3.866, "b": 14.235, "c": 3.689}, "sites": [["Tb", "4i", 0, 0.1377, 0], ["Ni", "4j", 0, 0.2998, 0.5], ["In", "2c", 0.5, 0, 0.5]], "relaxed_in": "r²SCAN", "starting_structure": "a calculated one from the Materials Project"}, "ground_state": {"method": "r²SCAN", "program": "our DFT code", "energy_above_hull_meV_per_atom": 0, "magnetic_order_without_4f_moments": "none"}, "run_times": {"this_property": ["Our DFT code, r²SCAN single point with Bader charges (5 atoms, 880 k-points): 21 s on 4 vCPUs (AMD EPYC)."]}}